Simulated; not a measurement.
{"formula": "BaTiO3", "space_group": "Pm-3m", "property": "band gap under pressure", "method": {"name": "r²SCAN, from cells of slightly less and more volume with the shape and atoms relaxed, at 0 K", "program": "dft", "known_error": "In our tests of r²SCAN on nine mostly stiff crystals without moments, the gap's dE/d ln V was on average 1.0 eV from the measured one and its dE/dP 7 meV per GPa, though a soft crystal's error per GPa can be many times that."}, "notes": ["The remaining notes are on the crystal's structure and ground state.", "A measured crystal that otherwise matches it is reported with a distortion to a lower symmetry, which the calculated one lacks.", "The crystal lies 9 meV per atom above another structure of this formula, a measured one (COD 9016624) in space group R3m.", "A real form can lie above another if it is made at high pressure or temperature. DFT can also misrank two forms, as r²SCAN puts rutile above anatase, and hcp Co above bcc.", "The gap in r²SCAN is typically 20 to 30% too narrow, by our tests."], "values": {"gap_slope_with_pressure_meV_per_GPa": 13.9, "gap_slope_with_log_volume_eV": -2.51, "least_direct_gap_slope_with_log_volume_eV": -1.42, "hydrostatic_bulk_modulus_GPa": 181}, "measured": ["Measured: bulk modulus 200 GPa (cubic perovskite)."], "structure": {"cell": {"a": 3.994}, "sites": [["Ba", "1a", 0, 0, 0], ["Ti", "1b", 0.5, 0.5, 0.5], ["O", "3c", 0, 0.5, 0.5]], "relaxed_in": "r²SCAN", "starting_structure": "a calculated one from the Materials Project"}, "ground_state": {"method": "r²SCAN", "program": "dft", "energy_above_hull_meV_per_atom": 9, "band_gap_eV": 2.17, "magnetic_order": "none"}, "notes_on_the_results": {"notes": ["With 2% less and more volume (steps of 0.02 in ln V), and the shape and atoms relaxed, the pressure changes by +3.78 and −3.46 GPa, which is a bulk modulus of 181 GPa.", "The r²SCAN gap changes by +50 meV when squeezed and by −50 meV when stretched, so dE/d ln V is −2.51 eV and dE/dP is 13.9 meV per GPa.", "The least direct gap changes by +28 meV when squeezed and by −29 meV when stretched, so its dE/d ln V is −1.42 eV and its dE/dP is 7.9 meV per GPa."]}, "run_times": {"this_property": ["r²SCAN relaxation in a fixed cell, 3 runs (5 atoms, 686 k-points, 1 step): 3 s each on 4 vCPUs (Intel Xeon), summing to 9 s.", "r²SCAN single point with band energies, 3 runs (5 atoms, 128 k-points): from 2 s (bands at 28 k-points) to 2 s (bands at 36 k-points) on 4 vCPUs (AMD EPYC), summing to 6 s.", "Together these used 60 vCPU-seconds."]}}